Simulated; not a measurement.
{"material": "amorphous In₃₇Ga₃₅Sn₂₈ oxide", "family": "amorphous oxide semiconductors", "design": {"base": "In", "second": "Ga", "second_percent": 35, "third": "Sn", "third_percent": 28, "fourth": null, "fourth_percent": 0}, "nominal_atomic_percent": {"Ga": 13.26, "In": 14.02, "O": 62.12, "Sn": 10.61}, "method": "One cell of this glass, which learned potentials quenched from the melt and DFT then relaxed. One cell's values scatter about the glass's. Springs kept the hot anions from pairing. So fast a quench leaves more disorder than a real glass has, and the composition may really crystallise or unmix. VASP then calculated the cells in r²SCAN+rVV10 at one k-point, without spin. A cell counts as relaxed if no force is over 0.15 eV/Å. A learned potential proposes how the ions follow a strain or a field, and directions in which it slides are pinned. That can leave one cell's modulus a fifth too high. The moduli are Voigt's averages, an upper bound. Neighbours are counted within 1.32 times the cation's usual distance to its three nearest anions, and their means are over the cations. The mean bond length averages each kind of bond's median. The formation energy is from the elements' crystals and molecules, whose runs had their own cutoff and k-meshes, with no correction. The electrons' responses are plain r²SCAN's. ε∞ is from our DFT code, by perturbation theory on a 3×3×3 mesh, with the cells as VASP had relaxed them. The ions' part of κ is VASP's, with Born charges from a finite field at one k-point. The spectrum is VASP's, of independent electrons on a 3×3×3 mesh, with the empty bands raised by HSE06's shift. Tauc's line is fitted where α is 30,000 to 200,000 per cm, and no gap is given where it ends well below the cells' lowest transitions. The index is at 633 nm, from our DFT code's ε∞, with that spectrum's dispersion.", "check_against_measurements": {"summary": "Against measurements on dense films and bulk glasses of oxides and oxynitrides, this method's mean error, and its root-mean-square error in a change, were: density 1% low and 5% (45 cases); Young's modulus 18% low and 21% (29 cases); index 1% high and 3% (34 cases); dielectric constant κ 3% low and 37% (76 cases); Tauc gap 13% low and 23% (31 cases, and 1 with no value). Over amorphous materials of all sorts, they were 1% high and 2% for 50 bond lengths, and 1% high and 13% for 53 coordination numbers. No formation energy or thermal conductivity was compared. Those cases had ε∞ from VASP's finite field at one k-point, so the index and κ with our DFT code's ε∞ haven't been compared with measurements.", "properties": {"density": {"bar": "met", "least_change_taken_as_resolved": "12%"}, "Young's modulus": {"bar": "missed, with an error in a change of 21% (23% among films), against a bar of 11% and 64% for predicting no change", "least_change_taken_as_resolved": "26%"}, "refractive index": {"bar": "missed, with an error in a change of 4.1% among films, against a bar of 3.5% and 19% for predicting no change", "least_change_taken_as_resolved": "7%"}, "dielectric constant κ": {"bar": "missed, with an error in a change of 37% (45% among films), against a bar of 15% and 90% for predicting no change", "least_change_taken_as_resolved": "57%"}, "mean bond length": {"bar": "missed, with an error in a change of 2.7% among films, against a bar of 2% and 22% for predicting no change", "least_change_taken_as_resolved": "4%"}, "mean coordination number": {"bar": "missed, with an error in a change of 13% (15% among films), against a bar of 10% and 69% for predicting no change", "least_change_taken_as_resolved": "17%"}}}, "atoms_in_the_cell": {"Ga": 14, "In": 14, "O": 64, "Sn": 11}, "density_g_per_cm3": 6.541, "youngs_modulus_gpa": 121.039, "mean_coordination": 5.692, "mean_bond_length_angstrom": 2.07, "formation_energy_ev_per_atom": -1.836, "static_dielectric_constant": 16.427, "refractive_index": 2.149, "bulk_modulus_gpa": 126.483, "shear_modulus_gpa": 45.147, "electronic_dielectric_constant": 4.368, "hse06_gap_between_levels_at_gamma_ev": 2.198, "failures": [], "structure_from_the_learned_potential": {"cubic_cell_side_angstrom": 10.789, "positions_angstrom": {"Ga": [[2.438, 3.58, 1.465], [3.367, 9.52, 3.71], [0.636, 8.887, 4.023], [7.463, 1.306, 1.168], [6.745, 6.004, 0.885], [4.106, 1.22, 1.581], [3.901, 3.355, 5.133], [2.579, 9.204, 0.873], [5.931, 0.379, 4.48], [6.033, 6.001, 8.3], [6.741, 0.156, 9.07], [10.509, 7.061, 1.172], [1.095, 3.709, 4.196], [7.311, 3.368, 9.509]], "In": [[8.048, 8.191, 9.782], [3.622, 7.023, 6.055], [9.248, 3.807, 6.504], [10.167, 10.553, 10.567], [5.579, 9.353, 1.437], [3.017, 6.524, 2.725], [2.236, 6.453, 9.986], [9.709, 6.274, 4.321], [8.177, 8.796, 2.854], [9.882, 3.698, 1.464], [10.78, 8.233, 7.304], [6.392, 2.424, 6.73], [1.169, 0.832, 5.972], [9.073, 1.163, 3.951]], "O": [[1.916, 4.706, 2.894], [5.596, 3.079, 8.576], [10.037, 5.568, 2.368], [1.816, 9.887, 2.571], [4.572, 6.522, 4.187], [10.107, 8.088, 2.908], [2.611, 1.882, 2.474], [6.708, 8.459, 7.971], [2.504, 1.1, 7.769], [6.755, 7.669, 1.815], [2.383, 7.971, 4.327], [1.616, 7.478, 1.233], [5.404, 9.724, 5.579], [0.288, 5.828, 10.543], [3.898, 8.368, 2.183], [3.703, 8.636, 7.392], [2.092, 2.67, 5.347], [3.243, 5.051, 0.563], [9.772, 8.583, 0.268], [1.611, 6.686, 7.841], [2.298, 3.688, 8.829], [7.235, 1.567, 10.178], [10.558, 1.391, 9.143], [8.625, 10.28, 9.198], [6.112, 4.39, 0.051], [9.112, 9.483, 6.565], [0.446, 10.26, 7.464], [1.436, 0.098, 0.169], [8.212, 2.577, 7.814], [3.053, 4.957, 5.964], [0.209, 4.725, 5.461], [6.367, 9.513, 10.274], [7.366, 10.403, 1.785], [6.03, 7.012, 9.918], [2.737, 10.411, 5.278], [4.0, 10.485, 0.617], [0.886, 2.788, 0.675], [3.439, 2.399, 0.018], [5.744, 4.006, 5.411], [0.042, 7.666, 5.342], [7.609, 5.03, 8.409], [8.95, 3.742, 10.402], [4.912, 10.685, 8.603], [8.433, 6.366, 0.169], [4.708, 1.547, 5.792], [8.263, 4.973, 5.118], [5.773, 1.96, 1.704], [7.637, 7.573, 4.689], [6.756, 5.191, 2.776], [0.129, 10.755, 4.177], [10.732, 2.577, 3.268], [4.318, 3.491, 3.332], [3.241, 8.278, 10.125], [7.702, 10.265, 4.368], [9.401, 7.206, 8.431], [7.049, 1.924, 4.516], [5.707, 6.55, 6.569], [7.181, 0.384, 7.19], [4.724, 10.742, 3.158], [4.172, 5.654, 8.701], [8.181, 2.628, 2.299], [9.798, 0.61, 1.675], [10.517, 4.396, 8.018], [9.915, 1.742, 5.968]], "Sn": [[4.912, 8.631, 9.068], [9.454, 5.443, 9.414], [3.933, 10.672, 6.87], [7.254, 9.078, 6.154], [6.292, 3.291, 3.132], [9.339, 0.519, 7.578], [0.9, 0.918, 2.21], [1.538, 4.753, 7.236], [6.396, 5.901, 4.768], [1.718, 1.795, 9.569], [4.304, 3.999, 9.832]]}}, "structure_relaxed_by_dft": {"cubic_cell_side_angstrom": 10.765, "positions_angstrom": {"Ga": [[2.488, 3.563, 1.497], [3.373, 9.479, 3.707], [0.652, 8.861, 4.017], [7.499, 1.306, 1.177], [6.728, 5.999, 0.885], [4.11, 1.211, 1.564], [3.869, 3.353, 5.071], [2.562, 9.183, 0.872], [5.918, 0.372, 4.479], [6.062, 6.075, 8.266], [6.71, 0.184, 9.063], [10.48, 7.034, 1.178], [1.067, 3.714, 4.183], [7.29, 3.37, 9.487]], "In": [[8.035, 8.178, 9.799], [3.609, 7.007, 6.022], [9.214, 3.798, 6.491], [10.156, 10.535, 10.52], [5.576, 9.338, 1.441], [3.033, 6.491, 2.68], [2.229, 6.428, 9.966], [9.684, 6.264, 4.319], [8.174, 8.786, 2.871], [9.879, 3.696, 1.451], [10.758, 8.224, 7.302], [6.356, 2.429, 6.698], [1.155, 0.839, 5.963], [9.044, 1.17, 3.961]], "O": [[1.895, 4.709, 2.889], [5.571, 3.063, 8.544], [10.006, 5.546, 2.378], [1.811, 9.858, 2.576], [4.564, 6.51, 4.144], [10.092, 8.065, 2.902], [2.61, 1.847, 2.486], [6.671, 8.312, 7.959], [2.496, 1.114, 7.765], [6.76, 7.665, 1.828], [2.382, 7.93, 4.316], [1.607, 7.456, 1.234], [5.369, 9.674, 5.567], [0.299, 5.789, 10.528], [3.897, 8.341, 2.16], [3.692, 8.608, 7.375], [2.073, 2.663, 5.325], [3.269, 5.066, 0.584], [9.775, 8.574, 0.268], [1.595, 6.666, 7.826], [2.307, 3.703, 8.817], [7.222, 1.578, 10.164], [10.532, 1.409, 9.118], [8.594, 10.255, 9.177], [6.107, 4.363, 0.054], [9.075, 9.45, 6.57], [0.438, 10.25, 7.455], [1.44, 0.1, 0.176], [8.175, 2.555, 7.786], [3.052, 4.939, 5.946], [0.196, 4.731, 5.457], [6.353, 9.495, 10.248], [7.37, 10.373, 1.785], [6.002, 6.988, 9.967], [2.706, 10.375, 5.27], [3.997, 10.453, 0.589], [0.913, 2.789, 0.675], [3.459, 2.409, 0.027], [5.72, 3.984, 5.329], [0.039, 7.653, 5.346], [7.602, 5.027, 8.377], [8.939, 3.725, 10.373], [4.892, 10.65, 8.579], [8.437, 6.348, 0.181], [4.682, 1.534, 5.758], [8.233, 4.956, 5.1], [5.783, 1.93, 1.711], [7.628, 7.556, 4.692], [6.733, 5.188, 2.745], [0.105, 10.727, 4.165], [10.7, 2.561, 3.261], [4.283, 3.505, 3.25], [3.187, 8.271, 10.08], [7.684, 10.242, 4.381], [9.384, 7.196, 8.43], [7.04, 1.924, 4.513], [5.675, 6.502, 6.51], [7.136, 0.36, 7.172], [4.722, 10.703, 3.145], [4.178, 5.682, 8.682], [8.172, 2.653, 2.307], [9.76, 0.635, 1.64], [10.497, 4.36, 8.003], [9.887, 1.744, 5.954]], "Sn": [[4.874, 8.612, 9.072], [9.446, 5.424, 9.392], [3.906, 10.643, 6.857], [7.22, 9.04, 6.159], [6.276, 3.287, 3.112], [9.304, 0.522, 7.561], [0.888, 0.907, 2.217], [1.535, 4.743, 7.215], [6.381, 5.894, 4.723], [1.712, 1.817, 9.565], [4.311, 4.016, 9.804]]}}, "run_times": ["r²SCAN response to a field in our DFT code, 4 runs (100 to 103 atoms): 28 to 32 s each on one H100."]}